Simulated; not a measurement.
{"formula": "CrRhTiO6", "space_group": "P4_2nm", "property": "relaxed structure and formation energy", "method": {"name": "r²SCAN+U (U = 1 eV on Cr and 1.4 eV on Ti)", "program": "dft", "known_error": "On oxides and halides with a U in our tests, it missed measured formation enthalpies by 0.03 eV per atom and volumes by 1% on average. Its competing phases and elements may have used any of our builds. Put on one zero, their energies agreed within 0.13 meV per atom in nine of ten, but about one magnetic run in fifty ended in another state."}, "notes": ["A learned potential took the relaxation's first steps, and DFT finished it. No distortion of lower symmetry was looked for, except any that an order of spins or orbitals brings, so the crystal may be unstable against one.", "The hull is built from a list of measured and predicted phases of these elements, in the same method. Most of those were relaxed by a learned potential and then loosely by DFT, which in a few left the potential's cell as it was.", "The energies of the metals with a U, and of O₂, F₂ and Cl₂, each have a shift that is fitted to measured formation enthalpies.", "The states at the Fermi level are averaged over about 0.1 eV.", "A label such as O1 counts that element's sites, in the structure's order.", "The formation energy is relative to Cr's fitted energy, fcc Rh, Ti's fitted energy and O₂'s fitted energy.", "Our list of phases has no other structure of this formula, so none was compared.", "The calculation leaves out spin–orbit coupling, which is strong on Rh, and can change or remove the moments, and with them the order and any gap.", "r²SCAN+U can choose the wrong magnetic order, or give one to a crystal that really has none."], "caution": "Some of these results are doubtful; see the notes after them.", "values": {"formation_energy_eV_per_atom": -2.092, "energy_above_hull_meV_per_atom": 53, "band_gap_eV": 0.0, "states_at_fermi_level_per_eV_per_atom": 0.17, "unenhanced_sommerfeld_coefficient_mJ_per_K2_per_mol_of_atoms": 0.4, "density_g_per_cm3": 5.42, "volume_Å3_per_atom": 10.17, "magnetic_order": "ferrimagnetic", "kind_of_order_is_decided_in_this_method": true, "net_moment_μB_per_formula_unit": 1.0, "dimensions_of_bonding": 3, "is_polar": true, "nearest_neighbours_Å": {"Cr–O": 1.9, "Rh–O": 1.95, "Ti–O": 1.95}, "neighbours": {"Cr": "6 O (2 at 1.90 and 4 at 1.93 Å) [CrO₆ octahedron, angles 80 to 99°]", "Rh": "6 O (2 at 1.95, 2 at 1.97 and 2 at 1.99 Å) [RhO₆ octahedron, angles 78 to 100°]", "Ti": "6 O (4 at 1.95 and 2 at 1.96 Å) [TiO₆ octahedron, angles 79 to 99°]", "O1": "1 Cr at 1.93 Å, 1 Ti at 1.95 Å and 1 Rh at 1.97 Å", "O2": "1 Cr at 1.93 Å, 1 Rh at 1.95 Å and 1 Ti at 1.96 Å", "O3": "1 Cr at 1.90 Å, 1 Ti at 1.95 Å and 1 Rh at 1.99 Å"}, "shortest_distances_of_other_pairs_Å": {"Rh–Ti": 2.96, "Cr–Ti": 2.98, "Cr–Rh": 3.01}, "lowest_mixture_of_other_formulas": [{"formula": "CrRhO4", "space_group": "P2_1/c", "share_of_atoms": 0.667, "formation_energy_eV_per_atom": -1.567, "structure_is_from": "OQMD"}, {"formula": "TiO2", "space_group": "I4_1/amd", "share_of_atoms": 0.333, "formation_energy_eV_per_atom": -3.301, "structure_is_from": "the Materials Project"}], "energy_above_that_mixture_meV_per_atom": 53}, "structure": {"cell": {"a": 4.522, "c": 8.95}, "sites": [["Cr", "2a", 0, 0, 0], ["Rh", "2a", 0, 0, 0.3359], ["Ti", "2a", 0, 0, 0.667], ["O", "4c", 0.1945, 0.1945, 0.1648], ["O", "4c", 0.1952, 0.1952, 0.8361], ["O", "4c", 0.2024, 0.2024, 0.5046]], "relaxed_in": "r²SCAN+U (U = 1 eV on Cr and 1.4 eV on Ti)", "before_relaxation": {"source": "a calculated one from the Alexandria database", "space_group": "P4_2nm", "cell": {"a": 4.601, "c": 9.059}, "sites": [["Cr", "2a", 0, 0, 0], ["Rh", "2a", 0, 0, 0.3353], ["Ti", "2a", 0, 0, 0.6675], ["O", "4c", 0.1955, 0.1955, 0.1663], ["O", "4c", 0.1958, 0.1958, 0.833], ["O", "4c", 0.1993, 0.1993, 0.5053]]}}, "notes_on_the_results": {"notes": ["Through its 6 O, Cr shares edges with 1 Rh and 1 Ti, and corners with 4 Rh and 4 Ti. Through its 6 O, Rh shares edges with 1 Cr and 1 Ti, and corners with 4 Cr and 4 Ti. Through its 6 O, Ti shares edges with 1 Cr and 1 Rh, and corners with 4 Cr and 4 Rh.", "The TiO₂ in the mixture lies 8 meV per atom below its usual form, which is in space group P4_2/mnm (COD 9001681).", "Occupations of the d shells' natural orbitals, out of 1 for each spin, with U = 1 eV on Cr and 1.4 eV on Ti: Cr, majority 0.97, 0.90, 0.67, 0.38, 0.36 and minority 0.29 × 2, 0.15, 0.13, 0.09; Ti, majority 0.30 × 2, 0.21, 0.17, 0.12 and minority 0.29 × 2, 0.17, 0.16, 0.11.", "The electrons with a U may settle in several states, and this is the lowest that a search found in this cell.", "It has no gap, as the valence and conduction bands overlap, by at least 0.24 eV.", "The crystal comes out as a metal with its U, which suits insulators: a U favours moments, and an order of charges or orbitals that would open a gap can be missed."]}, "run_times": {"relaxation_and_ground_state": ["The learned potential PET-OMat, first guess at the structure, which DFT may not use (18 atoms): 9 s on 4 vCPUs (AMD EPYC).", "r²SCAN+U single point, 5 runs (18 atoms, spin-polarised): from 63 s to 5.9 min (both of those: 100 k-points, light settings) on 4 vCPUs (AMD EPYC), summing to 19 min.", "r²SCAN+U single point (36 atoms, 50 k-points, spin-polarised, light settings): 46 s on 16 vCPUs (AMD EPYC).", "r²SCAN+U search for the lowest filling of the orbitals, 2 runs (18 atoms, 18 k-points, spin-polarised, light settings): 14 to 16 s each on 4 vCPUs (AMD EPYC).", "r²SCAN+U single point, 19 runs (18 atoms): from 13 s (100 k-points, light settings) to 42 s (100 k-points, spin-polarised, light settings) on 4 vCPUs (AMD EPYC), summing to 8.0 min.", "r²SCAN+U single point, 12 runs (spin-polarised): from 21 s (36 atoms, 75 k-points, light settings) to 2.0 min (36 atoms, 256 k-points) on 16 vCPUs (AMD EPYC), summing to 7.8 min.", "r²SCAN+U relaxation, 4 runs: from 16 s (18 atoms, 192 k-points, spin-polarised, 5 steps) to 62 s (36 atoms, 128 k-points, spin-polarised, 5 steps) on 16 vCPUs (AMD EPYC), summing to 2.0 min.", "r²SCAN+U single point with band energies, 5 runs (18 atoms, 486 k-points, spin-polarised): from 21 s (bands at 17 k-points) to 75 s (bands at 372 k-points) on 16 vCPUs (AMD EPYC), summing to 3.1 min.", "Together these used 5.5 vCPU-hours."]}}